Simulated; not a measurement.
{"formula": "Fe5O4F8", "space_group": "Cmmm", "property": "magnetic ground state among collinear orders", "method": {"name": "r²SCAN+U (U = 2.5 eV on Fe)", "program": "dft", "known_error": "On oxides and halides with a U in our tests, it told rightly whether a magnet has a net moment or is an antiferromagnet in 158 of 184, missed measured ordered moments by 0.3 μB on average, and gave an order to 10 of 11 that really have none. Its competing phases and elements may have used any of our builds. Put on one zero, their energies agreed within 0.13 meV per atom in nine of ten, but about one magnetic run in fifty ended in another state."}, "notes": ["The moments are spins alone, and a site's is that within a sphere whose radius is about 0.4 of its atom's shortest bond.", "A label such as Fe1 counts that element's sites, in the structure's order.", "In our tests on five chlorides and bromides, the gap in r²SCAN with a U was up to 1.5 eV too narrow. We have tested no fluoride, whose gap may be several eV too narrow."], "caution": "Some of these results are doubtful; see the notes after them.", "structure": {"cell": {"a": 6.369, "b": 6.869, "c": 8.789}, "sites": [["Fe", "2a", 0, 0, 0], ["Fe", "4k", 0, 0, 0.327], ["Fe", "4l", 0, 0.5, 0.1804], ["O", "8o", 0.1958, 0, 0.156], ["F", "4h", 0.194, 0, 0.5], ["F", "4i", 0, 0.3091, 0], ["F", "8n", 0, 0.2889, 0.322]], "relaxed_in": "r²SCAN+U (U = 2.5 eV on Fe)", "starting_structure": "a calculated one from the Materials Project"}, "values": {"magnetic_order": "ferrimagnetic", "kind_of_order_is_decided_in_this_method": false, "net_moment_μB_per_formula_unit": 4.0, "magnetisation_T": 0.24, "site_moments_μB": {"Fe1": 3.32, "Fe2": 4.02, "Fe3": -3.97, "O": 0.05, "F1": 0.15, "F2": -0.05}, "list_of_orders": [{"order": "the ground state's order (spins opposed in none of the Fe1–Fe2 pairs at 2.89 Å, none of the Fe2–Fe2 pairs at 3.04 Å, all of the Fe2–Fe3 pairs at 3.45 Å, all of the Fe1–Fe3 pairs at 3.57 Å and all of the Fe2–Fe3 pairs at 3.67 Å)", "energy_meV_per_magnetic_atom": -109}, {"order": "spins opposed in none of the Fe1–Fe2 pairs at 2.89 Å, all of the Fe2–Fe2 pairs at 3.04 Å, all of the Fe2–Fe3 pairs at 3.45 Å, all of the Fe1–Fe3 pairs at 3.57 Å and all of the Fe2–Fe3 pairs at 3.67 Å", "energy_meV_per_magnetic_atom": -109}, {"order": "spins opposed in half of the Fe1–Fe2 pairs at 2.89 Å, all of the Fe2–Fe2 pairs at 3.04 Å, all of the Fe2–Fe3 pairs at 3.45 Å, half of the Fe1–Fe3 pairs at 3.57 Å and all of the Fe2–Fe3 pairs at 3.67 Å", "energy_meV_per_magnetic_atom": -107}, {"order": "spins opposed in all of the Fe1–Fe2 pairs at 2.89 Å, all of the Fe2–Fe2 pairs at 3.04 Å, all of the Fe2–Fe3 pairs at 3.45 Å, none of the Fe1–Fe3 pairs at 3.57 Å and all of the Fe2–Fe3 pairs at 3.67 Å", "energy_meV_per_magnetic_atom": -99}, {"order": "parallel spins", "energy_meV_per_magnetic_atom": 0}]}, "ground_state": {"method": "r²SCAN+U", "program": "dft", "energy_above_hull_meV_per_atom": 63}, "notes_on_the_results": {"notes": ["By their coarse meshes of k-points, the list's energies can be several meV off.", "Learned potentials relaxed some other structures of this formula and put them higher, and DFT didn't calculate them, so one may still be lower.", "The magnetic order is undecided, since the lowest states are too close to rank with confidence. One of them has opposed spins and no net moment, and the values are for another. Spins are parallel out to 3.17 Å, and opposed in all of the Fe2–Fe3 pairs at 3.44 Å and in all of the Fe1–Fe3 pairs at 3.56 Å. The pairs that F bridges at over 140° are Fe–F–Fe at 3.67 Å (141°), all opposed.", "This is the lowest state found from 32 collinear starts. The list's distances and energies, per Fe, are from rougher runs with fewer k-points, on the structure relaxed from parallel spins. With the two compared states relaxed and with the full k-points, this state lies 113 meV per Fe below parallel spins. The gap depends on the order: in r²SCAN+U and on the same k-points, another state, with opposed spins and no net moment, has a gap that is 0.10 eV wider. The list leaves out further states, from −106 up.", "The electrons with a U may settle in several states, and this is the lowest that a search found in this cell."]}}